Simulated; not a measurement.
{"formula": "WCrRh6", "space_group": "P4/mmm", "property": "optical response and colour of a metal", "method": {"name": "r²SCAN", "program": "dft", "known_error": "In our tests on 21 metals, its reflectance near 633 nm missed the measured one by 4 percentage points in the median, but by 19 to 28 in copper, TiN and AuAl₂, and in an earlier test by 38 in VN."}, "notes": ["The spectrum is that of independent particles, without local fields or spin–orbit coupling. The free electrons' damping isn't calculated, but taken as 0.1 eV. The transitions between bands are smeared by 0.1 eV, and their lifetimes, which would smooth peaks and dips, are left out.", "A reflectance is a flat surface's at normal incidence, and the colour is that of its mirror reflection in daylight. They and ε are means over polarisations. The film is free-standing and has that mean ε, and the sunlight is AM1.5G. The sphere is far smaller than the wavelength, and a value for a range is a mean over photon energy. The dip is the lowest clear local minimum from 390 to 750 nm, and its place is only rough.", "These are the figures of the magnetic order that is given, and can change much with that order. The plasma energy and colour can be far off if the moments are false.", "The lowest plasmon is taken as the first energy at which ε₁ rises through zero with an ε₂ under 2, or under 5 if that zero is sharp. The strongest peak of energy loss can lie far higher. Over 8 eV ε₁ often grazes zero, so the plasmon can be many eV wide, and another zero could have counted. Its energy hasn't been tested against measurement.", "The remaining notes are on the crystal's structure and ground state.", "r²SCAN puts the magnetic metals Cr, Fe and Co too low in energy beside many of their compounds, so one that has been made can seem unstable, most of all where that element is among its competing phases.", "A non-collinear magnetic order, of which none was calculated, may be lower.", "r²SCAN can give a metal moments that are too large, or that the real one lacks, and can choose the wrong order."], "structure": {"cell": {"a": 5.39, "c": 3.813}, "sites": [["W", "1a", 0, 0, 0], ["Cr", "1c", 0.5, 0.5, 0], ["Rh", "2f", 0, 0.5, 0], ["Rh", "4k", 0.2487, 0.2487, 0.5]], "relaxed_in": "r²SCAN", "starting_structure": "a calculated one from the Alexandria database"}, "values": {"unscreened_plasma_energy_of_free_electrons_eV": 5.69, "least_unscreened_plasma_energy_over_polarisations_eV": 5.57, "polarisation_of_plasmon_and_onset": "none, as they are those of the mean ε", "lowest_plasmon_eV": 9.59, "interband_onset_eV": null, "reflectance_percent": {"450 nm": 66, "550 nm": 69, "633 nm": 68, "650 nm": 67}, "permittivity_at_633_nm": {"ε1": -4.3, "ε2": 46}, "dip_in_reflectance": {"wavelength_nm": 470, "reflectance_percent": 66}, "interband_ε2": {"0.5 eV": 100, "0.75 eV": 62, "1 eV": 53, "1.25 eV": 48, "1.5 eV": 50, "2 eV": 46, "3 eV": 31, "5 eV": 6.4}, "plasmonic_quality_−ε1/ε2_at_633_nm": 0.09, "colour_CIELAB": {"L*": 86, "a*": 0, "b*": 2, "C*": 2}, "sunlight_absorbed_by_an_opaque_piece_percent": 30, "daylight_through_a_10_nm_film_percent": 9, "width_of_hyperbolic_range_eV": 0.0, "absorption_of_a_small_sphere_in_water_um2_per_um3": {"400 to 700 nm": 7.0, "700 to 1350 nm": 2.8}, "mean_interband_ε2_from_800_to_2500_nm": 58}, "ground_state": {"method": "r²SCAN", "program": "dft", "energy_above_hull_meV_per_atom": 8, "magnetic_order": "ferromagnetic"}, "notes_on_the_results": {"notes": ["The free electrons' plasma energy is 5.69 eV (5.7 across c and 5.6 along c). The mean ε₁ first rises through zero at 1.31 eV, but with an ε₂ of 49 that is too damped to count as a plasmon. The lowest zero that is sharp, or has little loss, is the plasmon at 9.59 eV.", "The mean ε₂ of the transitions between bands is already over 1 at 0.3 eV, the lowest energy that is looked at, so no onset is given. A clear window, in which it stays under 1 just above the plasmon, is looked for only where the plasmon lies under 5 eV.", "The absorption of a small sphere of it in water has no strong, clear peak between 0.5 and 5 eV, but rises to 53 μm² per μm³ by 5 eV. The sphere's plasmon needs ε₁ near −3.5 and a small ε₂.", "From 1.54 eV to 1.64 eV, ε₁ is negative for one polarisation and positive for another, and that is the widest of several such stretches. But to count as hyperbolic it has to be larger in size than ε₂ in both, and no such range is 0.05 eV wide. Within that stretch it comes nearest at 1.59 eV, where ε is 1.4 + 51i across c and −1.6 + 51i along c."]}, "run_times": {"this_property": ["r²SCAN single point with independent-particle optics (8 atoms, 784 k-points, 392-point k-mesh for the optics, 146 bands, k·p interpolation between the k-points, spin-polarised): 75 s on 4 vCPUs (AMD EPYC)."]}}